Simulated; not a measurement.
{"formula": "GaSiAsS", "space_group": "P3m1", "property": "one free layer's structure and bands, and the energy to peel it off the crystal", "method": {"name": "r²SCAN+rVV10, with HSE06 for the gap that is marked so", "program": "dft", "known_error": "In our tests its exfoliation energies lay within the wide scatter of measurements for three crystals and 35% under the one measurement for a fourth, the gaps of 11 monolayers were on average a fifth narrower than tunnelling spectra give on a substrate (which itself narrows them), and the ionisation energies of three dichalcogenides were within 0.15 eV of the usual values on a substrate, so that with the narrow gaps their affinities came out 0.4 to 0.6 eV too large, while wide-gap BN's ionisation energy was 1.5 eV too small. Those tests were all without HSE06."}, "notes": ["The layer is polar, so its ionisation energies and affinities are for its lower face and then its upper one, by the heights in its structure.", "The layer's values leave out spin–orbit coupling.", "The layer was relaxed with about 14 Å of vacuum between its images, keeping its symmetry, and wasn't tested for distortions or unstable vibrations. Its cell is converged to about 0.3% by its stress, with any steps made between relaxations in fixed cells.", "The space group and the ground state are the bulk crystal's, as are the sizes of the errors in the later notes, though their warnings about the method hold for the layer too.", "The remaining notes are on the crystal's structure and ground state.", "The gap in r²SCAN+rVV10 is typically 20 to 30% too narrow, by our tests."], "caution": "Some of these results are doubtful; see the notes after them.", "structure": {"free_layer": {"layer_group_in_its_standard_setting": "p3m1", "cell": {"a": 3.637, "b": 3.637, "gamma": 120.0}, "columns": ["element", "x", "y", "height_Å"], "atoms": [["Ga", 0.0, 0.0, -1.22], ["Si", 0.0, 0.0, 1.165], ["As", 0.6667, 0.3333, 2.254], ["S", 0.3333, 0.6667, -2.254]], "relaxed_in": "r²SCAN+rVV10"}, "bulk_crystal": {"cell": {"a": 3.645, "c": 7.796}, "sites": [["Ga", "1a", 0, 0, 0], ["Si", "1a", 0, 0, 0.306], ["As", "1b", "1/3", "2/3", 0.4453], ["S", "1c", "2/3", "1/3", 0.8679]], "relaxed_in": "r²SCAN+rVV10", "starting_structure": "a calculated one from the Alexandria database"}}, "values": {"exfoliation_energy_meV_per_Å2": 15.1, "exfoliation_energy_meV_per_atom": 43, "exfoliation_energy_from_a_better_stacking_meV_per_Å2": 16.0, "layer_band_gap_eV": 2.45, "layer_gap_is_direct": false, "layer_least_direct_gap_eV": 2.79, "layer_valence_top_at": "Γ", "layer_conduction_bottom_at": "a point 0.8 of the way from Γ to M", "layer_band_gap_hse06_eV": 2.82, "layer_ionisation_energy_eV": [6.01, 6.05], "layer_electron_affinity_eV": [3.56, 3.61], "layer_step_in_vacuum_level_eV": 0.04, "layer_magnetic_order": "none", "layer_thickness_between_outermost_nuclei_Å": 4.51, "layer_strain_when_freed_percent": -0.2, "layer_spacing_in_the_crystal_Å": 7.8, "shortest_contact_between_layers_Å": 3.91}, "ground_state": {"method": "r²SCAN+rVV10", "program": "dft", "energy_above_hull_meV_per_atom": 82, "magnetic_order": "none"}, "notes_on_the_results": {"notes": ["By an estimate from runs of rigid layers, the crystal would gain 0.9 meV/Å² by sliding its layers to another stacking.", "Where the edges lie is less sure than the gap, since other valleys may come close.", "In HSE06, by the DFT code, at the same positions and without spin–orbit coupling or a dipole correction, the layer's gap is 2.82 eV, indirect by 0.34 eV. The crystal's gap in HSE06 is 1.78 eV.", "The shortest contact between the crystal's layers is As–S, which may be partly a chemical bond, unlike those in the van der Waals crystals of our tests."]}, "run_times": {"this_property": ["r²SCAN+rVV10 single point, 7 runs (4 atoms): from 6 s (49 k-points, cell with vacuum) to 13 s (196 k-points) on 4 vCPUs (AMD EPYC), summing to 54 s.", "r²SCAN+rVV10 relaxation in a fixed cell, 3 runs (4 atoms, 49 k-points, cell with vacuum): from 8 s (4 steps) to 10 s (5 steps) on 4 vCPUs (AMD EPYC), summing to 27 s.", "r²SCAN+rVV10 single point with band energies, 2 runs (4 atoms, 49 k-points, cell with vacuum): 8 s (bands at 28 k-points) and 10 s (bands at 39 k-points) on 4 vCPUs (AMD EPYC).", "HSE06 single point with band energies, 2 runs (4 atoms): 16 s (98 k-points, bands at 3 k-points, cell with vacuum) and 19 s (243 k-points, bands at 4 k-points) on 16 vCPUs (AMD EPYC).", "Together these used 16 vCPU-minutes."]}}